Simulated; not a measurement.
{"formula": "Li2PtF6", "space_group": "P4_2/mnm", "property": "relaxed structure and formation energy", "method": {"name": "r²SCAN", "program": "our DFT code", "known_error": "On oxides and halides in our tests, it missed measured formation enthalpies by 0.07 eV per atom and volumes by 1% on average. Its competing phases and elements may have used one too. Put on one zero, their energies agreed within 0.13 meV per atom in nine of ten, but about one magnetic run in fifty ended in another state."}, "notes": ["The values with spin–orbit coupling rest on a further run, with no atom moved. All the others leave it out. In our tests on six compounds, our DFT code and VASP differed by 0.01 eV per atom on average in the coupling's effect on the formation energy.", "The hull is built from a list of measured and predicted phases of these elements, in the same method. Most of those were relaxed by a learned potential and then loosely by DFT, which in a few left the potential's cell as it was.", "In our tests the cohesive energies of 22 transition metals missed by 0.4 eV per atom on average, and a compound carries its elements' errors in proportion.", "A label such as F1 counts that element's sites, in the structure's order.", "The formation energy is relative to bcc Li, fcc Pt and F₂ molecules.", "In our tests on compounds of Rh, Ir, Pd, Pt or Au with oxygen or a halogen, the gap in r²SCAN was typically 30 to 50% narrower than HSE06's, which may itself be too wide.", "With spin–orbit coupling a gap in r²SCAN is usually too narrow, so it needn't be nearer the real one than the gap without."], "structure": {"cell": {"a": 4.624, "c": 9.117}, "sites": [["Li", "4e", 0, 0, 0.3366], ["Pt", "2a", 0, 0, 0], ["F", "4f", 0.2973, 0.2973, 0], ["F", "8j", 0.3063, 0.3063, 0.3379]], "relaxed_in": "r²SCAN", "before_relaxation": {"source": "a calculated one from the Materials Project", "space_group": "P2_1/c", "cell": {"a": 4.734, "b": 4.749, "c": 10.462, "beta": 116.83}, "sites": [["Li", "4e", 0.3347, 0.0176, 0.3368], ["Pt", "2a", 0, 0, 0], ["F", "4e", 0.0333, 0.6947, 0.3402], ["F", "4e", 0.2971, 0.2054, 0.502], ["F", "4e", 0.3558, 0.6877, 0.6614]]}}, "values": {"formation_energy_eV_per_atom": -2.35, "energy_above_hull_meV_per_atom": 0, "cohesive_energy_eV_per_atom": 3.92, "band_gap_eV": 3.09, "gap_is_direct": false, "least_direct_gap_eV": 3.12, "density_g_per_cm3": 5.5, "volume_Å3_per_atom": 10.83, "magnetic_order": "none", "formation_energy_with_spin_orbit_eV_per_atom": -2.366, "band_gap_with_spin_orbit_eV": 2.93, "least_direct_gap_with_spin_orbit_eV": 2.96, "dimensions_of_bonding": 3, "is_polar": false, "nearest_neighbours_Å": {"Pt–F": 1.94, "Li–F": 1.99}, "neighbours": {"Li": "6 F (2 at 1.99, 2 at 2.00 and 2 at 2.03 Å) [LiF₆ octahedron, angles 77 to 100°]", "Pt": "6 F (2 at 1.94 and 4 at 1.95 Å) [PtF₆ octahedron, angles 81 to 99°]", "F1": "1 Pt at 1.94 Å and 2 Li at 1.99 Å", "F2": "1 Pt at 1.95 Å and 2 Li at 2.00 and 2.03 Å"}, "shortest_distances_of_other_pairs_Å": {"Li–Li": 2.98, "Li–Pt": 3.07}, "lowest_mixture_of_other_formulas": [{"formula": "LiPtF5", "space_group": "C2/c", "share_of_atoms": 0.778, "formation_energy_eV_per_atom": -1.981, "structure_is_from": "Alexandria"}, {"formula": "LiF", "space_group": "Fm-3m", "share_of_atoms": 0.222, "formation_energy_eV_per_atom": -3.171, "structure_is_from": "the Materials Project"}], "energy_above_that_mixture_meV_per_atom": -105}, "measured": ["Measured at 150 K: a = 4.643 Å and c = 9.123 Å (Kraus, Acta Crystallographica E, 2014; COD 2239770). The relaxed volume is 0.9% smaller. In the measured cell, the relaxed fractional coordinates put every atom within 0.02 Å of its measured place.", "Measured on Li2PtF6 (Na2SnF6 type, P21/c): density 5.33 g/cm³ (direct density measurement).", "Measured on Li2PtF6 (Na2SnF6 type, P21/c): density 5.41 g/cm³ (X-ray).", "Measured: volume 10.93 Å³/atom (150 K, diffraction)."], "notes_on_the_results": {"notes": ["DFT reaches this structure both by itself and after a learned potential has taken the relaxation's first steps. No distortion of lower symmetry was looked for, except any that an order of spins or orbitals brings, so the crystal may be unstable against one.", "The crystal's relaxation began in space group P2_1/c with 18 atoms in the primitive cell, and ended within 0.03 Å of the higher symmetry of space group P4_2/mnm.", "Through its 6 F, Li shares edges with 1 Li and 1 Pt, and corners with 4 Li (Li–F–Li 128°) and 4 Pt. Through its 6 F, Pt shares edges with 2 Li, and corners with 8 Li.", "Another structure of this formula, one built by analogy with a form of Na₂PtF₆, in space group P321, lies 10 meV per atom above the crystal.", "The relaxed crystal is itself among the listed phases, one from the Materials Project, and the Materials Project or the COD lists a sample in its space group.", "No moments survive from a start with parallel spins.", "The band gap is indirect, from Z to M. The least direct gap lies at M."]}, "run_times": {"relaxation_and_ground_state": ["The learned potential PET-MAD, first guess at the structure, which DFT may not use (18 atoms): 13 s on 4 vCPUs (AMD EPYC).", "Our DFT code, r²SCAN single point, 3 runs (18 atoms): from 9 s (36 k-points) to 14 s (48 k-points, spin-polarised) on 4 vCPUs (AMD EPYC), summing to 35 s.", "Our DFT code, r²SCAN relaxation, 3 runs (18 atoms): from 8 s (36 k-points, 6 steps) to 13 s (48 k-points, 7 steps) on 16 vCPUs (AMD EPYC), summing to 32 s.", "Our DFT code, r²SCAN single point with band energies (18 atoms, 48 k-points, bands at 95 k-points): 7 s on 16 vCPUs (AMD EPYC).", "Our DFT code, r²SCAN single point with band energies, 5 runs (18 atoms, 48 k-points): from 11 s (bands at 12 k-points) to 13 s (bands at 28 k-points) on 4 vCPUs (AMD EPYC), summing to 58 s.", "Our DFT code, r²SCAN+SOC single point with band energies, 2 runs (18 atoms, 36 k-points): 10 s (bands at 12 k-points) and 16 s (with a search for the band edges over many further k-points) on 16 vCPUs (AMD EPYC).", "Together these used 24 vCPU-minutes."]}}